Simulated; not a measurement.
{"formula": "Hf3GeCN", "space_group": "P-3m1", "property": "orbital make-up of the electronic states", "method": {"name": "r²SCAN, with Löwdin's projections of the states", "program": "our DFT code", "known_error": "In our tests on 61 crystals, our DFT code and VASP agreed within 0.05 eV on a centre and 1 point on a share nine times in ten, but another choice of orbitals often changes a share by 10 to 60% of itself, and typically moves a centre by 0.1 eV, or by 0.3 for an early metal's d and 0.7 for a metal's p."}, "notes": ["Our DFT code projects the states on free atoms' orbitals, made orthogonal by Löwdin's method, and our own script averages over energy, so counts and shares are approximate.", "A shell's centre is the mean energy of the middle 80% of its filled states, over all its element's atoms, and its marks are the means around their 10% and 90% points. Its count includes its share of the bonds, so a formally empty shell has one too.", "What a shell has below the lowest energy that is counted, as in the 2s bands of N, O and F, is left out, so its count can be short.", "Energies are from the Fermi level, and states are counted down to −12 eV, or −17 for Ge 4s. A shell may have gaps between its marks, so its centre is a mean and needn't be a level. Weight in a distant band can pull a mark far out, and the centre too.", "Densities of states are of both spins, and are converged to about 5%, except beside narrow peaks and in dips. Those at the Fermi level are averaged over about 0.1 eV, so beside a steep edge they take in its tail.", "The rest of the states lies in shells that aren't named, such as most elements' outer s, or in no orbital, as between the atoms. Most metals' empty p shells aren't projected on, so their neighbours' counts and shares take in part of that weight.", "These states are calculated without spin–orbit coupling, which would split Hf 5d."], "values": {"filled_shells": {"Hf 5d": {"electrons_per_atom": 2.8, "centre_eV": -3.63, "lower_mark_eV": -8.2, "upper_mark_eV": -0.6}, "Ge 4s": {"electrons_per_atom": 1.4, "centre_eV": -9.01, "lower_mark_eV": -10.9, "upper_mark_eV": -5.1}, "Ge 4p": {"electrons_per_atom": 2.8, "centre_eV": -3.28, "lower_mark_eV": -6.7, "upper_mark_eV": -1.4}, "C 2p": {"electrons_per_atom": 3.3, "centre_eV": -3.62, "lower_mark_eV": -5.5, "upper_mark_eV": -2.4}, "N 2p": {"electrons_per_atom": 4.1, "centre_eV": -5.77, "lower_mark_eV": -7.3, "upper_mark_eV": -4.1}}, "states_at_the_fermi_level_per_eV_per_atom": 0.27, "mean_states_per_eV_per_atom_in_ranges_from_the_fermi_level": {"−1.5 to 0 eV": 0.25, "−0.3 to 0 eV": 0.35, "0 to 0.3 eV": 0.24, "0 to 1.5 eV": 0.37}, "shares_at_the_fermi_level_percent": {"Hf 5d": 74, "Ge 4p": 12, "N 2p": 5, "C 2p": 3, "Ge 4s": 1, "the rest": 4}, "states_at_the_fermi_level_per_eV_per_atom_of_its_element": {"Hf 5d": 0.4, "Ge 4s": 0.016, "Ge 4p": 0.2, "C 2p": 0.05, "N 2p": 0.08}}, "structure": {"cell": {"a": 3.249, "c": 18.789}, "sites": [["Hf", "1a", 0, 0, 0], ["Hf", "1b", 0, 0, 0.5], ["Hf", "2d", "1/3", "2/3", 0.1369], ["Hf", "2d", "1/3", "2/3", 0.3624], ["Ge", "2c", 0, 0, 0.2487], ["C", "2d", "1/3", "2/3", 0.5735], ["N", "2d", "1/3", "2/3", 0.9321]], "relaxed_in": "r²SCAN", "starting_structure": "a calculated one from the Open Quantum Materials Database"}, "ground_state": {"method": "r²SCAN", "program": "our DFT code", "energy_above_hull_meV_per_atom": 88, "magnetic_order": "none"}, "notes_on_the_results": {"notes": ["Within 1.5 eV of the Fermi level the density of states, per eV and atom and averaged over about 0.1 eV, is highest (0.47) at +1.10 eV. Within 1.5 eV of the Fermi level it is lowest (0.16) at −1.20 eV."]}, "run_times": {"this_property": ["Our DFT code, r²SCAN single point with density of states (12 atoms, 507 k-points, 2,116-point k-mesh for the density of states): 26 s on 16 vCPUs (AMD EPYC)."]}}